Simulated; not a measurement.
{"capacitor": "A film of wurtzite Al₀.₇₅Y₀.₂₅N (0001), 8 cation planes thick, at the polar bulk's lattice, between N-ended HfN(111) electrodes", "model": "It's a periodic stack at 0 K, which starts as one domain with abrupt, coherent interfaces, though the search may move their outermost anions. One slab of the electrode joins the film's top to the next image's bottom, which shorts the capacitor. The cell's area is 37.3 Å², each plane has 4 of the film's cations, and the electrodes are strained onto it. The alloy is one ordered arrangement, with the same composition in every layer, and its rarer cations in zigzag chains of neighbours across the film, so its gap can differ from a random alloy's. Unless a change is named, the film starts stoichiometric, in whole bilayers. Polarisation is counted from the flat, layered form's, so it points to the metal-polar face.", "method": "Plane-wave PAW DFT in VASP 6.6.1 at 520 eV, with 4 irreducible k-points, Gaussian smearing of 0.15 eV and no spin. For each face the learned potential PET-MAD proposed structures, from a basin-hopping search of the registry and the outermost atoms' places, at one orientation of the electrode. Where it found several low ones, they were ranked by three DFT steps each, in a film of 6 cation planes whose middle was held as in the bulk. The whole stack's atoms and its third cell vector were then relaxed in r²SCAN+rVV10, with PET-MAD proposing the steps. Every other method is a single point on that structure. A barrier is the distance from the Fermi level to the film's band edge, extrapolated to its outermost cations along the straight line of the electrostatic potential at its middle's atoms, whose slope is the field. In a polar (001) fluorite that line is fitted with a tail from each face, which falls to 31% a plane, so its field is the one that the middle would have without the faces' distortions. r²SCAN+rVV10's edges are those of a crystal that repeats the film's middle, on a Γ-centred mesh and without spin–orbit coupling. Each other method's edges are those, moved by its difference from r²SCAN+rVV10 in the bulk. r²SCAN+rVV10, PBEsol, LDA and RPBE, whose gaps are too small, are each self-consistent in the whole stack. The values with HSE06's edges keep r²SCAN+rVV10's potential and Fermi level in the stack. The polarisation is the Berry phase of the crystal that repeats the middle, and the displacement field adds the electrons' response to the film's field, by PBEsol's optical permittivity. A layer's offset is null where it lacks a fifth or more of the bulk's anions. A contact is a pair within 1.2 times the sum of its covalent radii, and isn't a bond where anions lie between two metals.", "known_errors": "These ideal interfaces miss our marks against measured ones, which are rough, oxidised and full of defects. Our 52 barriers with HSE06's edges are a mean of 0.6 eV (28%) off, counting three that we couldn't calculate as wholly wrong, and their changes between electrodes 0.47 eV (94%), with 71% of signs right. In GaN the Fermi level always came out too near the valence band, by up to 1.2 eV. In our own tests, HSE06 in the whole stack differed from its edges alone by a mean of 0.15 eV, and by up to 0.7 (25%). An electrode twice as thick moved two stacks' barriers by up to 0.07 eV (3%), and Quantum ESPRESSO matched VASP's PBEsol barriers to a mean of 0.01 eV (under 1%). The barriers' changes on switching also miss our mark. Eight are a mean of 0.7 eV (130%) from measured ones, which is worse than guessing no change. SrRuO₃'s screening length on BaTiO₃ is 2.1 and 3.4 times two measured ones. An electrode twice as thick moved two stacks' changes by 0.05 eV (14 and 10%). Faces of nearly the same energy can have very different barriers, and the search can miss a lower one. Between HfO₂, Hf₀.₅Zr₀.₅O₂ and ZrO₂ on one electrode, beyond the usual shift between those films, 30% of the barriers differed by over 0.25 eV (14% of their mean), and the worst by 2.5 eV, which can reverse the change on switching. So such a difference may come from the face that was found, and not from the film or electrode.", "the_film's_bulk": {"lattice": "stress-free", "atoms_in_its_cell": 16, "that_cell's_r²SCAN+rVV10_edges_A": [6.498, 6.688, 5.12], "angles_deg": [90.0, 90.0, 121.0], "gaps_eV": {"r²SCAN+rVV10": 3.31, "PBEsol": 2.75, "LDA": 2.81, "RPBE": 2.88, "TASK": 4.33, "HSE06": 4.06}, "the_polar_phase's_r²SCAN+rVV10_polarisation_across_the_film_uC_per_cm2": 114.9, "its_PBEsol_optical_permittivity": 5.39}, "the_electrodes": {"crystal": "rock-salt HfN", "face": "N-ended HfN(111)", "r²SCAN+rVV10_bulk_a_b_c_A": [4.513, 4.513, 4.513], "principal_strains_to_fit_the_film_percent": [4.8, 0.8], "atomic_planes": 11, "atoms_in_its_first_plane": {"N": 4}}, "on_switching": {"about": "The downward state is the upward one inverted. Each polarity has its own lowest interfaces, so these include any change in their bonding or registry, which a real electrode may not follow. The effective screening length is ε₀ times the barrier's change over the displacement field's, and is negative where that bonding outweighs the imperfect screening.", "either_electrode": {"electron_barrier_with_the_polarisation_pointing_away_less_towards_it_eV": {"the_methods_agree_in_sign": "yes"}}}, "polarised_upwards": {"outcome": "It stays polar, with 98% of the bulk's polarisation across its middle.", "between_the_outermost_cation_planes_A": 18.07, "barriers_at_the_bottom_and_top_eV": {"HSE06's edges on r²SCAN+rVV10's line-up": {"for_electrons": [2.54, 1.74], "for_holes": [1.54, 2.34]}, "r²SCAN+rVV10": {"for_electrons": [2.45, 1.65], "for_holes": [0.88, 1.68]}, "PBEsol": {"for_electrons": [2.13, 1.41], "for_holes": [0.64, 1.36]}, "LDA": {"for_electrons": [2.23, 1.51], "for_holes": [0.6, 1.32]}, "RPBE": {"for_electrons": [2.18, 1.44], "for_holes": [0.71, 1.46]}, "PBEsol_on_a_finer_k-mesh": {"for_electrons": [2.12, 1.39], "for_holes": [0.65, 1.38]}}, "r²SCAN+rVV10_in_the_middle": {"upward_polarisation_of_its_structure_at_no_field_uC_per_cm2": 112.2, "upward_displacement_field_uC_per_cm2": 110.0, "strain_across_the_film_percent": -0.3}, "r²SCAN+rVV10_cation_planes_from_the_bottom": {"height_A": [0.0, 2.77, 5.32, 7.87, 10.42, 12.98, 15.53, 18.07], "cations'_offset_above_their_layer's_anions_A": [0.41, 0.54, 0.56, 0.55, 0.55, 0.56, 0.54, 0.56], "that_offset_in_the_bulk_A": [0.57, 0.57, 0.57, 0.57, 0.57, 0.57, 0.57, 0.57], "states_at_the_Fermi_level_per_eV_and_cation": [0.00082, 2.7e-05, 1.4e-05, 3.1e-06, 6.9e-06, 9.4e-05, 0.00041, 0.0045], "cations'_mean_Bader_charge_e": [2.3, 2.28, 2.28, 2.28, 2.28, 2.28, 2.28, 2.28]}, "r²SCAN+rVV10_interfaces": {"bottom": {"outermost_cations_to_the_electrode's_first_plane_A": 3.19, "that_plane's_buckling_A": 0.15, "outermost_non-metals'_heights_beyond_those_cations_A": {"N": [0.31, 0.35, 0.44, 0.55]}, "contacts_from_the_film_to_the_electrode": [{"pair": "N–Hf", "per_nm2": 10.7, "shortest_and_mean_A": [2.08, 2.14]}, {"pair": "Y–N", "per_nm2": 2.7, "shortest_and_mean_A": [2.28, 2.28]}, {"pair": "Al–Hf", "per_nm2": 16.1, "shortest_and_mean_A": [2.81, 3.1]}, {"pair": "Y–Hf", "per_nm2": 21.5, "shortest_and_mean_A": [3.53, 3.92]}], "the_film_is_reconstructed_here": "Its outermost cations lie up to 1.1 Å from the bulk's sites.", "Bader_charge_of_the_electrode's_nearer_half_e_per_nm2": 3.17, "outermost_non-metals'_mean_Bader_charges_e": {"N": -2.15}, "search": "PET-MAD relaxed 192 structures, and DFT tried 4. In J/m² over the chosen one they had 0.13, 0.06, 0.00, 0.04 in r²SCAN+rVV10, roughly, and -0.11, -0.00, 0.00, 0.04 on PET-MAD."}, "top": {"outermost_cations_to_the_electrode's_first_plane_A": 2.01, "that_plane's_buckling_A": 0.21, "outermost_non-metals'_heights_beyond_those_cations_A": {"N": [-0.63, -0.63, -0.58, -0.39]}, "contacts_from_the_film_to_the_electrode": [{"pair": "Al–N", "per_nm2": 8.1, "shortest_and_mean_A": [1.92, 1.94]}, {"pair": "Y–N", "per_nm2": 2.7, "shortest_and_mean_A": [2.25, 2.25]}, {"pair": "Al–Hf", "per_nm2": 21.5, "shortest_and_mean_A": [3.42, 3.5]}, {"pair": "Y–Hf", "per_nm2": 8.1, "shortest_and_mean_A": [3.6, 3.64]}], "Bader_charge_of_the_electrode's_nearer_half_e_per_nm2": -4.98, "outermost_non-metals'_mean_Bader_charges_e": {"N": -2.27}, "search": "PET-MAD relaxed 192 structures, and DFT tried 2. In J/m² over the chosen one they had 0.00, 0.11 in r²SCAN+rVV10, roughly, and 0.00, 0.11 on PET-MAD."}}, "r²SCAN+rVV10_structure": {"formula": "Y8N56Al24Hf20", "cell_A": [[6.498, 0.0, 0.0], [-3.441, 5.734, 0.0], [-1.693, -0.882, 35.838]], "only_these_atoms_are_printed": "those from 0.7 Å inside the outermost cations' planes to 3.7 Å outside", "atoms_x_y_z_A": "N 1.22 2.39 -3.29; N 4.41 2.47 -3.18; N -0.61 5.25 -3.15; N 2.66 5.31 -3.14; Hf -0.37 3.33 -2.44; Hf 2.65 1.69 -1.85; Y 2.68 5.39 -0.86; N 4.24 0.78 -0.55; N 2.75 3.21 -0.44; N -0.48 3.45 -0.35; N 1.44 0.78 -0.31; Al -0.51 5.38 0.23; Al 4.40 2.49 0.28; Al 1.13 2.58 0.35; N -0.40 5.21 17.44; N 1.08 2.74 17.44; N 4.32 2.47 17.49; N 2.49 5.27 17.68; Y 1.25 0.63 17.98; Al -0.54 3.45 18.05; Al 2.68 3.47 18.12; Al 4.43 0.54 18.13; N -0.56 3.44 20.01; N 2.70 3.41 20.04; N 4.39 0.59 20.05; N 1.16 0.57 20.22; Hf 1.07 4.41 21.00; Hf -2.18 4.40 21.05; Hf -0.48 1.56 21.08; Hf 2.78 1.55 21.10"}}, "notes_on_the_results": {"doubts": ["In this stack, the bottom electrode's planes 2 and 4, counted from the film, rearranged, with atoms up to 1.3 Å (rms) from its crystal's sites."]}, "run_times": ["r²SCAN+rVV10 relaxation of the film's bulk crystal in VASP (16 atoms): 2,706 s on 32 vCPUs (AMD EPYC).", "r²SCAN+rVV10, PBEsol, LDA, RPBE, TASK band edges of the film's bulk crystal in VASP (16 atoms): 97 s on 32 vCPUs (AMD EPYC).", "HSE06 band edges of the film's bulk crystal in VASP (16 atoms): 1,604 s on 32 vCPUs (AMD EPYC).", "r²SCAN+rVV10 Berry phases and PBEsol optical permittivity of the film's bulk crystal in VASP (16 atoms): 732 s on 32 vCPUs (AMD EPYC).", "r²SCAN+rVV10 relaxation of an electrode's bulk crystal in VASP (8 atoms): 1,082 s on 16 vCPUs (AMD EPYC).", "search for an interface's structure with the learned potential PET-MAD, 2 runs (76 atoms): 358 to 375 s each on 32 vCPUs (Intel Xeon).", "first relaxation of a capacitor with the learned potential PET-MAD, 6 runs (92 to 108 atoms): 22 to 27 s each on 8 vCPUs (AMD EPYC).", "r²SCAN+rVV10 relaxation of a capacitor in VASP, with steps from PET-MAD, 7 runs (92 to 108 atoms): 1,185 to 3,597 s each on 32 vCPUs (AMD EPYC, Intel Xeon).", "r²SCAN+rVV10 single point of a capacitor in VASP, with Bader charges by critic2 (108 atoms): 972 s on 32 vCPUs (AMD EPYC).", "PBEsol, LDA, RPBE single points of a capacitor in VASP (108 atoms): 487 s on 32 vCPUs (AMD EPYC).", "PBEsol single point of a capacitor in VASP (108 atoms): 1,128 s on 32 vCPUs (AMD EPYC).", "r²SCAN+rVV10 single point of a capacitor with spin in VASP (108 atoms): 1,573 s on 32 vCPUs (AMD EPYC).", "single points of a capacitor in VASP, with no result: 1,654 s on 32 vCPUs (AMD EPYC).", "r²SCAN+rVV10 band edges and Berry phase of a crystal that repeats the film's middle in VASP (16 atoms): 106 s on 32 vCPUs (AMD EPYC)."]}